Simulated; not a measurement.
{"formula": "Sc5Co4Ga", "space_group": "P4/mmm", "property": "magnetic ground state among collinear orders", "method": {"name": "r²SCAN", "program": "dft", "known_error": "On metals of V to Ni other than oxides and halides in our tests, it told rightly whether a magnet has a net moment or is an antiferromagnet in 82 of 96, made strong magnets' net moments 14% too large on average, and gave moments to 13 of 22 that have no magnetic order. Its competing phases and elements may have used any of our builds. Put on one zero, their energies agreed within 0.13 meV per atom in nine of ten, but about one magnetic run in fifty ended in another state."}, "notes": ["The moments are spins alone, and a site's is that within a sphere whose radius is about 0.4 of its atom's shortest bond.", "A label such as Sc1 counts that element's sites, in the structure's order.", "r²SCAN puts the magnetic metals Cr, Fe and Co too low in energy beside many of their compounds, so one that has been made can seem unstable, most of all where that element is among its competing phases.", "Plain r²SCAN's moments in the antiferromagnetic metals that we tested were about right where the measured ones are large, but 1 to 2 μB too high where those are about 2 μB or less. Plain r²SCAN also gives moments, small or large, to many metals that have no magnetic order."], "caution": "Some of these results are doubtful; see the notes after them.", "structure": {"cell": {"a": 3.184, "c": 16.003}, "sites": [["Sc", "1a", 0, 0, 0], ["Sc", "2g", 0, 0, 0.1937], ["Sc", "2g", 0, 0, 0.3865], ["Co", "2h", 0.5, 0.5, 0.0978], ["Co", "2h", 0.5, 0.5, 0.2959], ["Ga", "1d", 0.5, 0.5, 0.5]], "relaxed_in": "r²SCAN", "starting_structure": "a calculated one from the Open Quantum Materials Database"}, "values": {"magnetic_order": "antiferromagnetic", "kind_of_order_is_decided_in_this_method": true, "net_moment_μB_per_formula_unit": 0.0, "site_moments_μB": {"Sc1": [0.41, -0.41], "Sc2": [0.37, -0.37], "Sc3": [0.19, -0.19], "Co1": [1.18, -1.18], "Co2": [1.29, -1.29]}, "list_of_orders": [{"order": "the ground state's order (spins opposed in none of the Co1–Co1 pairs at 3.14 Å, none of the Co1–Co2 pairs at 3.19 Å and all of the Co2–Co2 pairs at 6.57 Å)", "energy_meV_per_magnetic_atom": -5.8}, {"order": "parallel spins", "energy_meV_per_magnetic_atom": 0}, {"order": "spins opposed in all of the Co1–Co1 pairs at 3.14 Å, none of the Co1–Co2 pairs at 3.19 Å and all of the Co2–Co2 pairs at 6.57 Å", "energy_meV_per_magnetic_atom": 1.0}]}, "ground_state": {"method": "r²SCAN", "program": "dft", "energy_above_hull_meV_per_atom": 5}, "notes_on_the_results": {"notes": ["By their coarse meshes of k-points, the list's energies can be several meV off.", "Spins are parallel out to 6.37 Å, and opposed in all of the Co2–Co2 pairs at 6.53 Å and in none of the Co1–Co2 pairs at 7.06 Å.", "This is the lowest state found from 29 collinear starts. The list's distances and energies, per Co, are from rougher runs with fewer k-points, on the structure relaxed from parallel spins. With the two compared states relaxed and with the full k-points, this state lies 7.0 meV per Co below parallel spins. The list leaves out further states, from +10.8 up."]}}